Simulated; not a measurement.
{"material": "amorphous SiO₂/largely crystalline HfO₂ with an oxide layer of 75% Zr and 25% Ce", "family": "dipole layers between amorphous silica and largely crystalline hafnia", "design": {"dopant": "Ce", "codopant": "Zr", "share": 75}, "added_cations_1e14_per_cm2": {"Ce": 1.81, "Zr": 5.44}, "method": "Learned potentials made this structure. NEP89 quenched the two films, and PET-MAD relaxed them, and then, with every mass set to 25 u, melted the middle of the stack at 5000 K, held it at 3200 K for 4.5 ps, cooled it to 1400 K in 9 ps and then to 100 K, and relaxed it. r²SCAN at 500 eV (PAW, Γ point, dipole correction) then relaxed it for up to 12 steps, towards 0.12 eV/Å. Atoms tagged 0 stayed where the potentials put them, and those tagged 2 moved as one body. The undoped stacks' and crystalline oxides' values were calculated beforehand in the DFT code, with the same PAW files. A threshold shift is the vacuum step of a blank, which is the same stack with a layer of HfO₂, less this stack's.", "check_against_measurements": "This method missed its check: for six elements, differences between mean shifts were 0.32 V off, where 0.25 was allowed and predicting no change gives 0.44. That supports a large change's direction, and not its size. The other quantities are unchecked. No measured shift was compared for Ce. No measured shift was compared for Zr.", "limits": "There is no silicon channel, gate metal or fixed charge, and the layer was put at the interface by hand. The potentials have no explicit long-range electrostatics. PET-MAD's energies favour large dipoles more than r²SCAN's do, so it probably exaggerates differences between layers. The slab's free faces can set its gap. The melt's height is fixed by an assumed volume for each oxide, which the added thickness mostly repeats.", "note": "This is one small glass. Its step scatters from glass to glass by 0.6 to 1.2 V, depending on the layer, so only the mean of many is a prediction. A state's shares are as the DFT code divides it among the atoms, and another division would give other shares.", "zero_of_the_shifts": "The blank only adds HfO₂ to HfO₂, which should shift nothing, yet its vacuum step lies 0.26 ± 0.05 V from that of the stack with no layer, for an unknown cause. So the zero of these shifts is unsure by about that much, and those from the blank were mostly more negative than the measured ones.", "threshold_shift_of_all_cells_V": {"mean": -0.289, "standard_error": 0.06, "cells": 124, "mean_from_the_stack_with_no_layer": -0.02}, "left_out_of_the_mean_because": "the gap was under 0.2 eV", "r2SCAN": {"vacuum_step_hafnia_less_silica_eV": -1.107, "slab_gap_eV": 0.048, "highest_filled_state_shares": {"O": 0.95, "Si": 0.0, "Hf": 0.05, "Ce": 0.0, "Zr": 0.0}, "lowest_empty_state_shares": {"O": 0.04, "Si": 0.0, "Hf": 0.0, "Ce": 0.96, "Zr": 0.0}, "threshold_shift_V": 0.016, "largest_force_left_eV_per_angstrom": 0.073, "dopants": {"Ce": {"effective_coordination_number": 4.15, "oxygen_bond_angstrom": 2.206, "share_of_its_oxygens_on_Si": 0.3, "share_of_its_oxygens_on_Hf": 0.6}, "Zr": {"effective_coordination_number": 4.87, "oxygen_bond_angstrom": 2.053, "share_of_its_oxygens_on_Si": 0.37, "share_of_its_oxygens_on_Hf": 0.59}}, "Si_O_Si_bridges": 40, "oxygens_on_one_Si": 16, "O_O_bonds": 0}, "structure_from_the_learned_potentials": {"cell_angstrom": [10.5, 10.5, 30.0], "elements": "O O O Si O O Si Si O O O O O O Si O O Si Si O O O Si O O Si Si Si Si O O O Si Si O O O O O O O O O Si O Si O O O O O O Si Si Si O Si O Si O Si O O Si O Si Si O O O O O O O Hf Hf O O O Hf O O O Hf O Hf Hf O O O O Hf O Hf O O Hf O Hf O Hf O O Hf O Hf O O O O O O Hf O O O O Hf Hf Hf O O O O O Hf O Hf O O O Hf Hf Hf O O Hf O Hf O O O O O O O O Ce O O O O O O O Zr O Zr O O O Zr Zr O Ce Zr Zr O", "tags": "010101000100110001111001111100000010100001110011001100111000000011110011212111122111122221111111211112222122122221112211222111121211211221221121111111111111111111111111", "positions_angstrom": [[1.491, 1.993, 9.112], [1.872, 4.033, 10.479], [9.067, 2.102, 5.606], [2.225, 10.455, 12.692], [9.126, 8.83, 7.764], [2.817, 6.379, 13.096], [10.117, 4.784, 8.488], [3.852, 3.66, 6.775], [1.049, 8.034, 7.83], [4.938, 8.962, 10.215], [8.272, 7.332, 5.763], [5.706, 0.946, 8.333], [7.279, 1.932, 10.342], [0.15, 10.199, 9.286], [5.2, 6.271, 7.39], [8.322, 10.027, 5.568], [3.523, 3.583, 8.335], [0.752, 0.942, 10.098], [3.47, 5.078, 13.828], [0.92, 10.482, 13.678], [9.075, 1.022, 12.924], [2.605, 4.09, 5.863], [10.39, 8.672, 8.766], [1.737, 0.245, 11.183], [7.749, 7.438, 11.414], [9.832, 10.193, 13.362], [5.978, 6.993, 18.121], [0.378, 3.658, 11.02], [1.323, 4.971, 6.237], [8.034, 4.657, 5.96], [4.728, 7.453, 6.384], [4.507, 6.543, 8.837], [7.152, 0.854, 9.084], [3.943, 8.838, 6.68], [2.925, 7.493, 10.68], [4.949, 4.838, 6.685], [9.953, 4.637, 10.083], [9.481, 3.463, 7.784], [6.614, 1.457, 5.887], [8.233, 0.871, 7.865], [0.058, 4.29, 5.498], [7.394, 9.963, 9.889], [3.208, 3.725, 12.98], [3.95, 7.935, 9.492], [1.112, 4.947, 7.865], [1.286, 8.006, 6.218], [9.724, 9.057, 12.217], [3.739, 2.331, 10.686], [4.82, 10.1, 6.253], [6.773, 6.34, 7.651], [10.35, 2.096, 10.841], [10.091, 7.712, 10.065], [9.26, 3.594, 6.166], [5.319, 1.043, 6.743], [2.716, 2.986, 9.586], [9.07, 9.67, 14.709], [3.932, 2.443, 12.296], [9.29, 6.03, 7.848], [9.034, 8.709, 6.139], [0.013, 8.662, 5.49], [8.076, 6.075, 6.767], [2.578, 8.879, 5.829], [1.52, 6.485, 5.74], [8.101, 0.973, 6.242], [8.244, 5.518, 15.197], [3.471, 7.598, 12.229], [9.382, 7.62, 11.534], [5.063, 5.254, 14.022], [3.565, 8.89, 8.258], [4.25, 2.17, 6.347], [6.57, 10.462, 12.752], [0.375, 3.945, 12.577], [6.913, 5.396, 23.804], [5.709, 1.854, 17.828], [4.201, 5.633, 23.904], [4.24, 5.579, 19.992], [4.497, 3.59, 19.512], [5.206, 7.466, 19.564], [5.098, 9.871, 18.255], [4.318, 1.73, 23.943], [8.225, 0.281, 23.946], [3.251, 9.393, 21.799], [10.258, 3.49, 15.496], [9.655, 1.281, 19.996], [9.122, 1.497, 16.522], [6.983, 7.323, 23.118], [1.419, 3.589, 22.335], [5.28, 7.346, 24.337], [10.499, 3.513, 23.923], [0.184, 6.2, 15.474], [0.529, 2.349, 18.788], [2.932, 2.426, 19.15], [6.211, 0.04, 20.392], [9.073, 6.147, 16.99], [8.393, 1.347, 21.571], [2.767, 8.953, 18.729], [9.576, 9.103, 23.739], [2.746, 5.684, 18.482], [1.868, 6.058, 16.574], [6.146, 3.668, 16.15], [6.906, 0.356, 18.526], [8.042, 8.081, 24.51], [8.328, 6.206, 21.973], [9.192, 5.132, 23.498], [5.708, 1.979, 22.51], [4.437, 9.506, 20.143], [2.732, 2.139, 22.862], [4.912, 5.42, 22.089], [0.687, 10.381, 20.425], [2.347, 5.045, 23.341], [2.996, 0.022, 24.103], [8.5, 9.036, 22.029], [6.403, 3.901, 22.356], [9.062, 10.214, 18.818], [2.422, 7.847, 16.193], [2.044, 3.786, 20.401], [10.275, 6.792, 23.984], [4.191, 8.96, 23.573], [8.118, 3.143, 15.616], [3.846, 9.032, 16.895], [4.649, 3.68, 24.418], [5.509, 0.04, 24.064], [8.036, 3.32, 23.402], [5.62, 5.427, 18.33], [8.239, 4.292, 17.495], [6.612, 3.597, 18.598], [6.918, 1.555, 14.889], [9.403, 1.825, 23.28], [6.882, 4.103, 20.498], [0.224, 0.375, 23.891], [2.726, 2.296, 17.102], [9.393, 9.867, 16.696], [6.845, 0.14, 22.438], [1.082, 5.585, 19.768], [10.063, 8.088, 17.402], [2.894, 7.373, 23.799], [1.705, 0.243, 22.37], [2.635, 6.384, 20.955], [1.311, 6.85, 22.592], [5.816, 8.794, 22.17], [0.34, 1.933, 21.73], [0.219, 5.169, 21.723], [0.853, 8.819, 22.706], [3.396, 0.83, 20.085], [7.957, 2.046, 19.054], [4.726, 10.335, 15.518], [0.449, 7.43, 20.118], [4.805, 2.234, 15.757], [7.558, 7.136, 17.911], [0.263, 5.445, 17.937], [6.882, 8.038, 14.29], [2.967, 9.028, 12.833], [0.781, 0.058, 17.089], [7.342, 9.874, 16.755], [8.137, 3.661, 13.53], [6.641, 9.972, 14.82], [5.137, 7.572, 16.863], [9.991, 4.974, 13.982], [2.799, 4.852, 15.296], [5.096, 7.489, 12.326], [5.466, 2.526, 12.734], [7.396, 1.954, 12.375], [0.591, 2.075, 16.834], [9.661, 6.438, 12.601], [6.825, 6.209, 13.461], [6.477, 9.008, 11.347], [0.753, 9.002, 18.997], [3.266, 1.149, 13.079]]}, "structure_after_r2SCAN": {"cell_angstrom": [10.5, 10.5, 30.0], "elements": "O O O Si O O Si Si O O O O O O Si O O Si Si O O O Si O O Si Si Si Si O O O Si Si O O O O O O O O O Si O Si O O O O O O Si Si Si O Si O Si O Si O O Si O Si Si O O O O O O O Hf Hf O O O Hf O O O Hf O Hf Hf O O O O Hf O Hf O O Hf O Hf O Hf O O Hf O Hf O O O O O O Hf O O O O Hf Hf Hf O O O O O Hf O Hf O O O Hf Hf Hf O O Hf O Hf O O O O O O O O Ce O O O O O O O Zr O Zr O O O Zr Zr O Ce Zr Zr O", "tags": "010101000100110001111001111100000010100001110011001100111000000011110011212111122111122221111111211112222122122221112211222111121211211221221121111111111111111111111111", "positions_angstrom": [[1.491, 1.993, 9.112], [1.882, 4.045, 10.457], [9.067, 2.102, 5.606], [2.211, 10.409, 12.626], [9.126, 8.83, 7.764], [2.789, 6.351, 13.035], [10.117, 4.784, 8.488], [3.852, 3.66, 6.775], [1.049, 8.034, 7.83], [4.928, 8.96, 10.241], [8.272, 7.332, 5.763], [5.706, 0.946, 8.333], [7.284, 1.948, 10.327], [0.121, 10.211, 9.26], [5.2, 6.271, 7.39], [8.322, 10.027, 5.568], [3.523, 3.583, 8.335], [0.75, 0.932, 10.078], [3.451, 5.061, 13.768], [0.882, 10.419, 13.572], [9.092, 1.132, 12.934], [2.605, 4.09, 5.863], [10.39, 8.672, 8.766], [1.757, 0.182, 11.108], [7.72, 7.379, 11.304], [9.782, 10.237, 13.272], [6.068, 7.13, 17.943], [0.393, 3.662, 11.008], [1.323, 4.971, 6.237], [8.034, 4.657, 5.96], [4.728, 7.453, 6.384], [4.507, 6.543, 8.837], [7.152, 0.854, 9.084], [3.943, 8.838, 6.68], [2.895, 7.491, 10.644], [4.949, 4.838, 6.685], [9.946, 4.627, 10.08], [9.481, 3.463, 7.784], [6.614, 1.457, 5.887], [8.233, 0.871, 7.865], [0.058, 4.29, 5.498], [7.371, 9.957, 9.887], [3.159, 3.685, 12.971], [3.951, 7.939, 9.488], [1.112, 4.947, 7.865], [1.286, 8.006, 6.218], [9.523, 9.174, 12.075], [3.74, 2.325, 10.674], [4.82, 10.1, 6.253], [6.773, 6.34, 7.651], [10.39, 2.088, 10.863], [10.115, 7.708, 10.045], [9.26, 3.594, 6.166], [5.319, 1.043, 6.743], [2.714, 2.982, 9.576], [9.054, 9.678, 14.617], [3.9, 2.416, 12.283], [9.29, 6.03, 7.848], [9.034, 8.709, 6.139], [0.013, 8.662, 5.49], [8.076, 6.075, 6.767], [2.578, 8.879, 5.829], [1.52, 6.485, 5.74], [8.101, 0.973, 6.242], [8.293, 5.657, 15.062], [3.457, 7.571, 12.182], [9.328, 7.675, 11.46], [5.051, 5.195, 13.922], [3.565, 8.89, 8.258], [4.25, 2.17, 6.347], [6.601, 10.532, 12.686], [0.403, 3.998, 12.551], [7.022, 5.52, 23.627], [5.779, 1.962, 17.652], [4.309, 5.757, 23.727], [4.36, 5.693, 19.82], [4.581, 3.714, 19.284], [5.294, 7.59, 19.384], [5.19, 9.982, 18.104], [4.426, 1.854, 23.766], [8.333, 0.405, 23.769], [3.346, 9.512, 21.627], [10.319, 3.612, 15.377], [9.764, 1.423, 19.822], [9.244, 1.572, 16.335], [7.091, 7.447, 22.941], [1.527, 3.713, 22.158], [5.388, 7.47, 24.16], [10.607, 3.637, 23.746], [0.242, 6.33, 15.361], [0.659, 2.456, 18.582], [3.025, 2.531, 18.964], [6.292, 0.182, 20.235], [9.152, 6.26, 16.869], [8.496, 1.474, 21.39], [2.851, 9.064, 18.588], [9.684, 9.227, 23.562], [2.842, 5.804, 18.319], [1.93, 6.189, 16.47], [6.265, 3.777, 16.021], [6.987, 0.481, 18.385], [8.15, 8.205, 24.334], [8.436, 6.33, 21.796], [9.3, 5.256, 23.321], [5.817, 2.103, 22.334], [4.542, 9.617, 19.993], [2.84, 2.263, 22.685], [5.02, 5.544, 21.912], [0.771, 10.515, 20.257], [2.455, 5.169, 23.164], [3.104, 0.146, 23.926], [8.609, 9.16, 21.852], [6.511, 4.025, 22.179], [9.153, 10.344, 18.661], [2.533, 7.944, 16.027], [2.152, 3.889, 20.225], [10.383, 6.916, 23.807], [4.299, 9.083, 23.396], [8.215, 3.208, 15.496], [3.902, 9.162, 16.768], [4.757, 3.804, 24.241], [5.617, 0.164, 23.887], [8.145, 3.444, 23.225], [5.723, 5.56, 18.133], [8.342, 4.41, 17.343], [6.693, 3.712, 18.419], [6.99, 1.629, 14.777], [9.511, 1.948, 23.104], [6.936, 4.248, 20.311], [0.332, 0.499, 23.714], [2.864, 2.342, 16.907], [9.495, 9.963, 16.584], [6.953, 0.264, 22.261], [1.194, 5.684, 19.628], [10.182, 8.194, 17.292], [3.003, 7.497, 23.622], [1.813, 0.367, 22.193], [2.757, 6.469, 20.794], [1.419, 6.974, 22.415], [5.924, 8.918, 21.993], [0.436, 2.074, 21.542], [0.31, 5.273, 21.553], [0.961, 8.943, 22.53], [3.484, 0.958, 19.924], [8.05, 2.176, 18.865], [4.796, 10.465, 15.4], [0.597, 7.539, 20.034], [4.909, 2.34, 15.587], [7.65, 7.281, 17.746], [0.334, 5.575, 17.824], [6.876, 8.141, 14.004], [2.979, 9.002, 12.803], [0.891, 0.156, 16.908], [7.433, 9.977, 16.639], [8.133, 3.758, 13.431], [6.705, 10.015, 14.74], [5.244, 7.733, 16.682], [10.047, 5.11, 13.903], [2.81, 4.891, 15.247], [5.075, 7.41, 12.259], [5.421, 2.516, 12.774], [7.39, 2.001, 12.352], [0.721, 2.169, 16.633], [9.714, 6.559, 12.543], [6.813, 6.194, 13.38], [6.485, 8.999, 11.362], [0.838, 9.09, 18.884], [3.211, 1.127, 13.04]]}, "run_times": ["melt and quench of 2 cells with the learned potential PET-MAD, 64 runs (168 atoms): 2,177 to 7,781 s each on 4 vCPUs (AMD EPYC, Intel Xeon).", "r²SCAN relaxation, 128 runs (168 atoms): 385 to 3,536 s each on 16 vCPUs (AMD EPYC, Intel Xeon).", "HSE06 single point, 4 runs (168 atoms): 550 to 2,776 s each on 16 vCPUs (AMD EPYC, Intel Xeon)."]}